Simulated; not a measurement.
{"formula": "YRh7", "space_group": "Fm-3m", "property": "Bader charges", "method": {"name": "r²SCAN, with Bader's analysis of the density", "program": "our DFT code", "known_error": "In our tests on over 100 crystals, our DFT code's and VASP's mean charges of an element differed by 0.01 e in the median, and by about 0.3 e at most, in perchlorates, where our DFT code's match a calculation with all the electrons."}, "notes": ["Sites are numbered by element in the order of the structure's list, and are given only where an element's atoms differ by 0.05 e or more.", "A Bader charge is not an oxidation state: in a salt it's usually smaller, and in an alloy it also counts how the atoms share the space.", "Our own script averages the atoms' charges, and gives any maximum of the density on a bond between two like atoms of a non-metal or metalloid to those atoms.", "Electrons between the atoms, as in an electride, count as an atom's unless the density has a maximum there."], "structure": {"cell": {"a": 7.792}, "sites": [["Y", "4a", 0, 0, 0], ["Rh", "4b", 0.5, 0.5, 0.5], ["Rh", "24d", 0, 0.25, 0.25]], "relaxed_in": "r²SCAN", "starting_structure": "a calculated one from the Alexandria database"}, "values": {"mean_charges_e": {"Y": 1.62, "Rh": -0.23}, "charges_of_unlike_sites_e": {"Rh1": -0.05, "Rh2": -0.26}, "mean_basin_volumes_Å3": {"Y": 11.6, "Rh": 15.2}}, "ground_state": {"method": "r²SCAN", "program": "our DFT code", "energy_above_hull_meV_per_atom": 47, "magnetic_order": "none"}, "run_times": {"this_property": ["Our DFT code, r²SCAN single point with Bader charges (8 atoms, 9×9×9 k-mesh): 12 s on 4 vCPUs (AMD EPYC)."]}}